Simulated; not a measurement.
{"formula": "YCo12B6", "space_group": "R-3m", "property": "vacancy", "of": {"defect": "Y vacancy", "charge": 0}, "method": {"name": "r²SCAN supercell, relaxed in a fixed cell", "program": "dft", "known_error": "In 25 pure metals the vacancy's energy was 0.3 eV from the measured one on average and up to 1.1 eV off; no alloy or metallic compound was checked, and of magnetic compounds only two oxides, whose O vacancies were 0.3 and 0.9 eV too high."}, "notes": ["It is in a ferromagnetic supercell of 76 atoms that repeats every 9.3 Å.", "In the compound the chemical potential of Y is at most its element's, and wherever it is lower, the vacancy costs less by as much.", "The remaining notes are on the crystal's structure and ground state.", "r²SCAN puts the magnetic metals Cr, Fe and Co too low in energy beside many of their compounds, so one that has been made can seem unstable, most of all where that element is among its competing phases.", "r²SCAN can give a metal moments that are too large, or that the real one lacks, and can choose the wrong order."], "structure": {"cell": {"a": 9.342, "c": 7.358}, "sites": [["Y", "3a", 0, 0, 0], ["Co", "18g", 0.3674, 0, 0.5], ["Co", "18h", 0.0907, 0.9093, 0.3671], ["B", "18h", 0.1493, 0.8507, 0.6199]], "relaxed_in": "r²SCAN", "starting_structure": "a calculated one from the Materials Project"}, "values": {"formation_energy_with_its_atom_put_in_its_element_eV": 5.64, "the_same_with_no_atom_moved_eV": 5.7, "element_as": "hcp Y (space group P6_3/mmc, ferromagnetic in r²SCAN, unlike the real metal; the moments lower that metal by about 40 meV per Y atom)", "change_of_net_moment_muB": 3.1}, "ground_state": {"method": "r²SCAN", "program": "dft", "energy_above_hull_meV_per_atom": 22, "magnetic_order": "ferromagnetic"}, "notes_on_the_results": {"notes": ["Relaxing moves the nearest atoms: 6 B by 0.01 Å outwards; 18 Co by 0.02 Å inwards on average.", "A learned potential (PET-OMat) gave DFT its first guess, and found no other low minimum by pushing the atoms around this vacancy."]}, "run_times": {"this_property": ["The learned potential PET-OMat, relaxations of a supercell with a vacancy (75 atoms, 1 defect position): 51 s on 16 vCPUs (AMD EPYC).", "r²SCAN relaxation in a fixed cell, 2 runs (25 k-points, spin-polarised): 50 s (76 atoms, 5 steps) and 74 s (75 atoms, 8 steps) on 16 vCPUs (AMD EPYC).", "r²SCAN single point, 3 runs (spin-polarised): from 30 s (75 atoms, 25 k-points) to 2.9 min (75 atoms, 200 k-points) on 16 vCPUs (AMD EPYC), summing to 3.9 min.", "r²SCAN single point (19 atoms, 100 k-points, spin-polarised): 21 s on 4 vCPUs (AMD EPYC).", "Together these used 1.8 vCPU-hours.", "Its runs, timed or not, include those on the perfect crystal, but not any shared ones behind its element's energy."]}}